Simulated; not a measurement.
{"material": "amorphous SiO₂/largely crystalline HfO₂ with an oxide layer of 75% Y and 25% Eu", "family": "dipole layers between amorphous silica and largely crystalline hafnia", "design": {"dopant": "Y", "codopant": "Eu", "share": 25}, "added_cations_1e14_per_cm2": {"Eu": 1.81, "Y": 5.44}, "method": "Learned potentials made this structure. NEP89 quenched the two films, and PET-MAD relaxed them, and then, with every mass set to 25 u, melted the middle of the stack at 5000 K, held it at 3200 K for 4.5 ps, cooled it to 1400 K in 9 ps and then to 100 K, and relaxed it. r²SCAN in VASP at 420 eV (PAW, Γ point, dipole correction) then relaxed it for up to 12 steps, towards 0.12 eV/Å. Atoms tagged 0 stayed where the potentials put them, and those tagged 2 moved as one body. A threshold shift is the vacuum step of a blank, which is the same stack with a layer of HfO₂, less this stack's. The learned potential is poor for open 4f shells, so it melted Y in place of Eu, and only the DFT relaxation tells the two apart. There Eu is trivalent, with its 4f electrons held in the core, so their levels are left out of the gap. Our DFT code has no PAW file of Eu, Gd or Yb with 4f in the core, so VASP calculated these cells. The undoped ones are our DFT code's.", "check_against_measurements": "This method missed its check: for six elements, differences between mean shifts were 0.32 V off, where 0.25 was allowed and predicting no change gives 0.44. That supports a large change's direction, and not its size. The other quantities are unchecked. No measured shift was compared for Eu. Measured with Y alone, in other stacks: −0.14 V for 0.1 nm of its oxide, and −0.22 V for 0.7 nm (Zheng et al., IEEE Transactions on Electron Devices, 2022).", "limits": "There is no silicon channel, gate metal or fixed charge, and the layer was put at the interface by hand. The potentials have no explicit long-range electrostatics. PET-MAD's energies favour large dipoles more than r²SCAN's do, so it probably exaggerates differences between layers. The slab's free faces can set its gap. The melt's height is fixed by an assumed volume for each oxide, which the added thickness mostly repeats.", "note": "This is one small glass. Its step scatters from glass to glass by 0.6 to 1.2 V, depending on the layer, so only the mean of many is a prediction. A state's shares are of its weight inside VASP's PAW spheres, and another division would give other shares.", "zero_of_the_shifts": "The blank only adds HfO₂ to HfO₂, which should shift nothing, yet its vacuum step lies 0.26 ± 0.05 V from that of the stack with no layer, for an unknown cause. So the zero of these shifts is unsure by about that much, and those from the blank were mostly more negative than the measured ones.", "threshold_shift_of_all_cells_V": {"mean": -0.601, "standard_error": 0.073, "cells": 128, "mean_from_the_stack_with_no_layer": -0.336}, "r2SCAN": {"vacuum_step_hafnia_less_silica_eV": -0.841, "slab_gap_eV": 4.206, "highest_filled_state_shares": {"Si": 0.0, "O": 0.94, "Hf": 0.06, "Y": 0.0, "Eu": 0.0}, "lowest_empty_state_shares": {"Si": 0.0, "O": 0.16, "Hf": 0.84, "Y": 0.0, "Eu": 0.0}, "threshold_shift_V": -0.992, "largest_force_left_eV_per_angstrom": 0.149, "dopants": {"Eu": {"effective_coordination_number": 5.97, "oxygen_bond_angstrom": 2.32, "share_of_its_oxygens_on_Si": 0.75, "share_of_its_oxygens_on_Hf": 0.42}, "Y": {"effective_coordination_number": 5.38, "oxygen_bond_angstrom": 2.278, "share_of_its_oxygens_on_Si": 0.48, "share_of_its_oxygens_on_Hf": 0.62}}, "Si_O_Si_bridges": 38, "oxygens_on_one_Si": 20, "O_O_bonds": 0}, "structure_from_the_learned_potentials": {"cell_angstrom": [10.5, 10.5, 29.0], "elements": "Si O O O O Si O Si O O O O O O O O Si O O O O Si Si O Si Si Si Si O O O O O O O O O Si O O O Si Si O O O Si O Si Si Si Si O O Si O O O O O O O Si Si O O Si Si O Si O O Hf O O O Hf O O Hf O Hf Hf Hf O O O Hf Hf Hf O O O O O O O O O O O Hf O Hf Hf O O O Hf Hf O Hf O Hf O O O O O Hf Hf O O O O O Hf O O O O Hf Hf O Hf O O O O O O O Hf Hf O O O O Y Y Eu O Y O O Eu Y Y O Y O O O O", "tags": "11111001100110100000000001110111011111111100100110011011011010110000000121211111112121121212121212212222112111111121222221222111221221112222122211111111111111111111", "positions_angstrom": [[2.565, 9.602, 10.798], [5.946, 7.117, 11.383], [8.798, 1.313, 11.125], [2.446, 7.993, 10.839], [3.962, 10.259, 10.292], [8.188, 0.898, 6.666], [1.486, 5.811, 5.017], [4.964, 1.901, 17.261], [0.07, 6.973, 11.485], [5.612, 6.841, 7.014], [10.018, 4.666, 8.276], [5.993, 4.474, 11.409], [10.022, 5.172, 13.372], [2.063, 1.444, 7.637], [8.676, 9.234, 10.285], [3.98, 1.221, 5.688], [5.26, 0.381, 6.259], [0.76, 6.857, 7.332], [5.217, 0.581, 7.86], [10.128, 4.132, 5.77], [8.543, 2.496, 6.993], [6.962, 6.324, 7.812], [1.515, 7.2, 5.926], [6.756, 0.891, 5.854], [4.861, 9.972, 8.968], [1.584, 6.61, 11.029], [10.129, 2.182, 10.742], [6.666, 0.453, 13.745], [9.312, 0.175, 5.692], [5.294, 6.778, 14.517], [8.217, 5.85, 11.368], [2.223, 5.692, 12.234], [3.102, 7.544, 6.14], [0.752, 1.669, 11.919], [3.919, 2.76, 16.369], [2.291, 10.117, 12.349], [6.263, 9.478, 9.581], [0.859, 0.289, 12.823], [1.47, 10.273, 9.825], [10.486, 1.736, 9.218], [6.588, 5.616, 9.203], [3.328, 3.196, 14.918], [1.259, 4.335, 5.731], [4.125, 8.691, 8.275], [1.575, 5.795, 9.612], [7.865, 5.227, 6.947], [2.407, 1.551, 6.007], [10.129, 9.865, 12.331], [9.398, 6.269, 12.389], [0.943, 5.465, 8.154], [9.067, 4.085, 7.026], [7.718, 9.166, 8.967], [6.401, 2.558, 17.553], [0.387, 9.993, 7.556], [8.774, 10.242, 11.539], [10.219, 3.713, 11.04], [1.448, 0.438, 5.311], [5.234, 5.397, 16.871], [5.075, 0.403, 16.518], [7.754, 7.709, 8.245], [7.324, 4.065, 14.34], [8.077, 10.421, 8.011], [6.675, 5.809, 10.816], [5.877, 6.643, 16.057], [0.643, 8.482, 5.374], [5.111, 9.277, 5.935], [0.287, 9.986, 5.933], [4.492, 8.036, 6.818], [2.027, 2.975, 5.273], [0.948, 0.635, 8.558], [1.867, 4.512, 7.234], [7.407, 8.704, 15.228], [8.393, 9.725, 22.444], [0.221, 0.685, 18.278], [4.512, 9.718, 23.93], [5.359, 8.003, 16.824], [1.061, 1.054, 20.098], [2.791, 10.148, 20.15], [0.369, 9.576, 20.262], [1.879, 4.33, 19.992], [0.274, 7.917, 18.324], [6.949, 7.839, 19.759], [0.558, 0.964, 23.541], [1.553, 8.166, 16.604], [7.278, 0.976, 22.161], [8.176, 6.278, 20.324], [2.738, 6.506, 16.487], [5.81, 0.971, 23.555], [5.956, 3.646, 13.15], [3.15, 6.21, 22.45], [2.587, 9.97, 16.845], [1.703, 9.712, 23.969], [10.03, 9.134, 16.26], [4.512, 6.213, 23.932], [0.41, 5.82, 19.95], [1.705, 6.209, 23.969], [2.57, 4.584, 18.186], [6.958, 6.225, 23.983], [1.707, 2.71, 23.968], [0.221, 6.56, 15.874], [4.562, 4.469, 21.967], [0.56, 7.962, 23.546], [4.558, 0.966, 21.969], [0.559, 4.462, 23.545], [3.883, 6.204, 18.22], [6.106, 1.727, 12.974], [4.515, 2.721, 23.924], [8.109, 0.354, 17.756], [9.539, 9.516, 18.652], [1.3, 7.68, 20.014], [0.282, 3.134, 19.614], [3.824, 9.926, 18.492], [4.433, 1.424, 18.713], [9.189, 4.533, 19.791], [9.805, 0.976, 21.957], [7.927, 8.232, 18.017], [9.81, 7.97, 21.962], [4.562, 7.961, 21.972], [9.762, 9.725, 23.915], [5.809, 4.472, 23.557], [8.396, 6.225, 22.45], [1.98, 4.141, 14.969], [7.28, 7.973, 22.164], [6.958, 2.723, 23.977], [6.955, 9.723, 23.974], [5.448, 6.739, 19.345], [6.728, 9.633, 16.812], [7.566, 0.762, 15.063], [2.031, 0.962, 22.153], [9.764, 6.22, 23.923], [8.131, 2.823, 20.279], [8.394, 2.726, 22.446], [3.148, 9.712, 22.452], [2.807, 8.004, 18.533], [9.006, 7.495, 15.484], [7.485, 6.25, 16.044], [9.807, 4.473, 21.961], [2.036, 7.96, 22.16], [7.28, 4.478, 22.166], [2.032, 4.461, 22.155], [5.795, 9.608, 18.929], [9.766, 2.721, 23.917], [5.811, 7.969, 23.559], [3.148, 2.713, 22.447], [2.346, 8.353, 14.681], [8.731, 7.377, 13.44], [2.893, 6.191, 20.315], [2.598, 2.51, 20.407], [6.884, 1.136, 19.607], [7.742, 3.951, 16.408], [3.099, 6.321, 14.335], [9.154, 4.822, 17.881], [1.003, 3.853, 12.804], [8.13, 9.712, 20.266], [9.792, 3.043, 16.028], [6.516, 8.059, 13.172], [9.737, 0.915, 16.004], [3.32, 10.337, 14.74], [4.311, 4.242, 14.142], [0.654, 4.62, 16.776], [0.819, 0.554, 14.389], [7.536, 10.062, 12.588], [5.397, 9.915, 13.909], [3.105, 1.925, 13.998]]}, "structure_after_r2SCAN": {"cell_angstrom": [10.5, 10.5, 29.0], "elements": "Si O O O O Si O Si O O O O O O O O Si O O O O Si Si O Si Si Si Si O O O O O O O O O Si O O O Si Si O O O Si O Si Si Si Si O O Si O O O O O O O Si Si O O Si Si O Si O O Hf O O O Hf O O Hf O Hf Hf Hf O O O Hf Hf Hf O O O O O O O O O O O Hf O Hf Hf O O O Hf Hf O Hf O Hf O O O O O Hf Hf O O O O O Hf O O O O Hf Hf O Hf O O O O O O O Hf Hf O O O O Y Y Eu O Y O O Eu Y Y O Y O O O O", "tags": "11111001100110100000000001110111011111111100100110011011011010110000000121211111112121121212121212212222112111111121222221222111221221112222122211111111111111111111", "positions_angstrom": [[2.543, 9.602, 10.798], [5.5, 6.92, 11.346], [8.746, 1.269, 11.044], [2.34, 8.002, 10.866], [3.95, 10.236, 10.286], [8.188, 0.898, 6.666], [1.486, 5.811, 5.017], [4.88, 1.89, 17.131], [-0.053, 6.937, 11.455], [5.612, 6.841, 7.014], [10.018, 4.666, 8.276], [6.1, 4.299, 11.281], [9.834, 5.091, 13.305], [2.063, 1.444, 7.637], [8.694, 9.185, 10.251], [3.98, 1.221, 5.688], [5.26, 0.381, 6.259], [0.76, 6.857, 7.332], [5.217, 0.581, 7.86], [10.128, 4.132, 5.77], [8.543, 2.496, 6.993], [6.962, 6.324, 7.812], [1.515, 7.2, 5.926], [6.756, 0.891, 5.854], [4.861, 9.972, 8.968], [1.479, 6.613, 11.018], [10.045, 2.184, 10.676], [6.615, 0.36, 13.639], [9.312, 0.175, 5.692], [5.242, 6.75, 14.402], [7.927, 6.209, 11.558], [2.086, 5.647, 12.188], [3.102, 7.544, 6.14], [0.689, 1.689, 11.845], [3.804, 2.741, 16.275], [2.272, 10.162, 12.328], [6.265, 9.462, 9.578], [0.832, 0.326, 12.777], [1.464, 10.288, 9.821], [10.463, 1.74, 9.169], [6.594, 5.628, 9.198], [3.269, 3.163, 14.798], [1.259, 4.335, 5.731], [4.125, 8.691, 8.275], [1.544, 5.813, 9.604], [7.865, 5.227, 6.947], [2.407, 1.551, 6.007], [10.136, 9.869, 12.272], [9.301, 6.335, 12.466], [0.943, 5.465, 8.154], [9.067, 4.085, 7.026], [7.722, 9.16, 8.953], [6.318, 2.564, 17.391], [0.387, 9.993, 7.556], [8.772, 10.211, 11.49], [10.07, 3.716, 10.974], [1.448, 0.438, 5.311], [5.02, 5.396, 16.714], [5.009, 0.415, 16.351], [7.754, 7.709, 8.245], [7.236, 4.006, 14.197], [8.077, 10.421, 8.011], [6.488, 5.785, 10.805], [5.755, 6.624, 15.956], [0.643, 8.482, 5.374], [5.111, 9.277, 5.935], [0.287, 9.986, 5.933], [4.492, 8.036, 6.818], [2.027, 2.975, 5.273], [0.948, 0.635, 8.558], [1.867, 4.512, 7.234], [7.334, 8.674, 15.144], [8.299, 9.689, 22.247], [0.127, 0.705, 18.151], [4.418, 9.682, 23.733], [5.253, 8.017, 16.684], [0.974, 1.048, 19.95], [2.744, 10.09, 20.02], [0.308, 9.564, 20.091], [1.781, 4.29, 19.828], [0.166, 7.872, 18.194], [6.895, 7.796, 19.557], [0.464, 0.927, 23.344], [1.47, 8.198, 16.469], [7.184, 0.94, 21.964], [8.081, 6.232, 20.134], [2.567, 6.491, 16.399], [5.715, 0.935, 23.358], [5.881, 3.531, 13.031], [3.056, 6.173, 22.253], [2.535, 9.969, 16.762], [1.609, 9.675, 23.772], [9.991, 9.194, 16.237], [4.418, 6.176, 23.735], [0.323, 5.781, 19.804], [1.61, 6.172, 23.772], [2.455, 4.549, 18.026], [6.863, 6.188, 23.786], [1.613, 2.674, 23.771], [0.135, 6.61, 15.702], [4.468, 4.432, 21.77], [0.466, 7.925, 23.348], [4.464, 0.93, 21.772], [0.465, 4.425, 23.347], [3.748, 6.186, 18.094], [6.068, 1.629, 12.848], [4.421, 2.684, 23.727], [8.015, 0.328, 17.629], [9.482, 9.524, 18.502], [1.194, 7.648, 19.857], [0.189, 3.087, 19.512], [3.766, 9.86, 18.38], [4.408, 1.355, 18.588], [9.116, 4.498, 19.623], [9.711, 0.939, 21.76], [7.912, 8.183, 17.788], [9.715, 7.934, 21.765], [4.468, 7.924, 21.775], [9.668, 9.688, 23.718], [5.715, 4.435, 23.36], [8.301, 6.188, 22.253], [1.922, 4.108, 14.84], [7.186, 7.936, 21.967], [6.864, 2.686, 23.78], [6.861, 9.686, 23.777], [5.382, 6.724, 19.139], [6.628, 9.655, 16.657], [7.484, 0.717, 14.968], [1.937, 0.925, 21.956], [9.67, 6.183, 23.726], [8.037, 2.803, 20.102], [8.299, 2.689, 22.249], [3.054, 9.676, 22.254], [2.709, 7.992, 18.406], [8.872, 7.522, 15.699], [7.341, 6.187, 15.994], [9.713, 4.437, 21.764], [1.942, 7.924, 21.963], [7.186, 4.442, 21.969], [1.938, 4.424, 21.958], [5.749, 9.552, 18.768], [9.672, 2.685, 23.72], [5.717, 7.932, 23.362], [3.054, 2.676, 22.249], [2.28, 8.388, 14.601], [8.799, 7.409, 13.599], [2.8, 6.147, 20.136], [2.521, 2.48, 20.22], [6.778, 1.11, 19.454], [7.688, 3.926, 16.253], [3.042, 6.312, 14.216], [9.106, 4.824, 17.72], [0.848, 3.838, 12.768], [8.055, 9.646, 20.087], [9.735, 3.062, 15.859], [6.567, 7.895, 13.009], [9.652, 0.94, 15.909], [3.332, 10.322, 14.661], [4.27, 4.186, 14.019], [0.594, 4.684, 16.602], [0.746, 0.616, 14.333], [7.532, 9.995, 12.516], [5.362, 9.817, 13.806], [3.074, 1.874, 13.894]]}, "run_times": ["melt and quench of 2 cells with the learned potential PET-MAD, 64 runs (164 atoms): 2,312 to 5,777 s each on 4 vCPUs (AMD EPYC, Intel Xeon).", "r²SCAN relaxation in VASP, 128 runs (164 atoms): 1,114 to 4,416 s each on 16 vCPUs (AMD EPYC, Intel Xeon).", "HSE06 single point in VASP, 4 runs (164 atoms): 1,417 to 2,151 s each on 16 vCPUs (AMD EPYC)."]}